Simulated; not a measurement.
{"material": "Mg₂Au on 3C-SiC(110)", "family": "contacts to silicon carbide", "design": {"semiconductor": "3C-SiC", "face": "(110)", "contact": "Mg2Au"}, "name": "Mg₂Au on 3C-SiC(110)", "semiconductor": "3C-SiC", "semiconductor_face": "(110)", "contact": "Mg2Au", "contact_structure": "relaxed from COD 1510233", "contact_space_group": "Pnma", "spin": "none, so any magnetic order is left out", "terminating_element": null, "segregated_element": null, "method": "Periodic cells of alternating semiconductor and contact, each with two interfaces and its own orientation of the contact, which takes the strain. The learned potential PET-MAD chose each cell's endings and arrangement. Our DFT code then relaxed all but the semiconductor's middle in r²SCAN (PAW, 480 eV). A barrier joins r²SCAN's Fermi level to the bulk's HSE06 band edges through the electrostatic potential in that middle, with spin–orbit coupling in the valence edge. It and the interface energy are means of the cell's two interfaces. The interface energy is against the bulk semiconductor and the strained contact, whose strain energy is the learned potential's, at the chemical potentials given, which are in the middle of any range that is left free, and against the pure element for any added atoms. That with no reservoir has each cell at the potentials that favour it least, of those that the two crystals allow. A relaxation has settled once its forces are under 0.12 eV/Å and the next step promises under 0.03 eV, or once they are under 0.35 eV/Å and two steps have gained under 0.03 eV.", "check_against_measurements": {"summary": "This method failed its comparison with measurements on such contacts. Against 8 published barriers of cleanly laid or reacted contacts on bare 6H-SiC, it was 0.39 eV off (root mean square), and 0.18 eV too high on average. Seven more, on oxygen-covered 3C-SiC, were 0.71 eV too low. Over all 15, the difference between two contacts was 0.51 eV off, which is worse than the 0.41 eV of predicting none, and had the right sign in only 12 of 23 pairs that differ by 0.2 eV or more. Most compounds, and interface energies, are unchecked. The calculated gaps are 0.11 to 0.14 eV under the measured ones in Hara's thesis (Kyoto University). So these values are this method's, and aren't known to be a real contact's.", "properties": {}}, "notes": ["every interface is clean and at 0 K; the search lets the outer 3 to 4 Å of each crystal mix, which for a reactive metal can take up most or all of the contact, as that may be only 11 Å thick", "the search is short and can miss the lowest arrangement, and the barriers have no image lowering or band bending", "the k-mesh is shifted to leave out the zone's centre, so states at a band's very edge aren't sampled; a negative barrier means that the Fermi level lies in the band, and its size is rough", "VASP supplied the band edges' small steps from the k-mesh to the true extrema, and the spin–orbit shift"], "electron_barrier_eV": 0.82, "hole_barrier_eV": 1.4, "hse06_band_gap_eV": 2.22, "interface_energy_J_per_m2": 2.16, "interface_energy_with_no_reservoir_J_per_m2": 2.28, "values_are": "means over the cells", "cells_without_a_result": 0, "barrier_standard_error_eV": 0.19, "barrier_standard_error_is": "from the 0.27 eV by which such a contact's cells usually scatter", "chemical_potentials_against_the_elements_eV": {"Si": -0.36, "C": -0.36, "Mg": -0.39, "Au": -0.78}, "cells": [{"contact_face": "(001)", "contact_strains_percent": [1.3, -2.4], "area_angstrom2": 53.6, "formula": "C48Au16Mg36Si48", "electron_barrier_eV": 0.98, "hole_barrier_eV": 1.24, "interface_energy_J_per_m2": 2.08, "k_mesh": [4, 4, 1], "largest_force_eV_per_angstrom": 0.074, "relaxation_settled": true, "thickest_mixed_layer_angstrom": 0.0, "contact_atoms": 52, "contact_atoms_over_3.6_angstrom_from_the_semiconductors": 36, "structure_from_the_learned_potential": {"lattice_angstrom": [[6.157, 4.354, 0.0], [-6.157, 4.354, 0.0], [-1.525, 2.181, 37.022]], "species": ["Mg", "Mg", "Mg", "Mg", "Au", "Au", "Mg", "Mg", "Mg", "Mg", "Si", "Si", "Si", "Si", "C", "C", "C", "C", "C", "C", "Si", "Si", "C", "C", "Si", "Si", "Si", "C", "Si", "C", "Si", "C", "Si", "C", "Si", "C", "Si", "C", "Si", "C", "Si", "C", "Si", "C", "Si", "C", "Si", "C", "Si", "C", "Si", "C", "Si", "C", "Si", "C", "Si", "C", "Si", "C", "Si", "C", "Si", "C", "Si", "C", "Si", "C", "Si", "C", "Si", "C", "Si", "C", "Si", "C", "Si", "C", "Si", "C", "Si", "C", "Si", "C", "Si", "C", "Si", "C", "Si", "C", "Si", "Si", "C", "C", "Si", "Si", "C", "C", "C", "C", "C", "C", "Si", "Si", "Si", "Si", "Mg", "Mg", "Mg", "Mg", "Au", "Au", "Mg", "Mg", "Mg", "Mg", "Au", "Au", "Mg", "Mg", "Mg", "Mg", "Au", "Au", "Mg", "Mg", "Mg", "Mg", "Au", "Au", "Mg", "Mg", "Mg", "Mg", "Au", "Au", "Mg", "Mg", "Mg", "Mg", "Au", "Au", "Mg", "Mg", "Mg", "Mg", "Au", "Au"], "cartesian_positions_angstrom": [[-5.39, 4.269, -12.775], [0.767, 4.269, -12.775], [-1.444, 2.15, -11.604], [-1.444, 6.504, -11.604], [1.396, 6.446, -11.225], [1.396, 2.093, -11.225], [-3.203, 4.39, -10.325], [2.954, 4.391, -10.325], [-0.103, 0.182, -10.002], [-0.103, 4.536, -10.002], [1.542, 6.621, -8.456], [1.542, 2.268, -8.456], [-1.549, 2.222, -8.452], [-1.549, 6.576, -8.452], [3.086, 3.266, -8.461], [-3.071, 3.266, -8.461], [-0.013, 7.583, -8.381], [-0.013, 3.229, -8.381], [-4.614, 5.432, -6.957], [1.542, 5.432, -6.957], [3.079, 4.349, -6.954], [-3.077, 4.349, -6.953], [4.612, 5.431, -6.934], [-1.544, 5.431, -6.934], [-0.002, -0.001, -6.92], [-0.002, 4.352, -6.92], [1.541, 6.532, -5.398], [0.0, 3.266, -5.373], [-1.542, 6.534, -5.394], [-3.081, 3.269, -5.389], [-1.542, 2.18, -5.394], [3.077, 3.269, -5.389], [1.541, 2.178, -5.398], [0.0, 7.62, -5.373], [-3.079, 4.354, -3.848], [1.539, 5.442, -3.848], [0.0, 0.0, -3.848], [-1.539, 5.442, -3.848], [0.0, 4.354, -3.848], [-1.539, 1.088, -3.848], [3.079, 4.354, -3.848], [1.539, 1.088, -3.848], [-1.539, 6.531, -2.309], [-3.079, 3.265, -2.309], [1.539, 2.177, -2.309], [0.0, 7.619, -2.309], [1.539, 6.531, -2.309], [0.0, 3.265, -2.309], [-1.539, 2.177, -2.309], [3.079, 3.265, -2.309], [-6.157, 4.354, -0.77], [-1.539, 5.442, -0.77], [3.079, 4.354, -0.77], [1.539, 1.088, -0.77], [-3.079, 4.354, -0.77], [1.539, 5.442, -0.77], [0.0, 4.354, -0.77], [-1.539, 1.088, -0.77], [1.539, 2.177, 0.77], [0.0, 7.619, 0.77], [-1.539, 2.177, 0.77], [3.079, 3.265, 0.77], [-1.539, 6.531, 0.77], [-3.079, 3.265, 0.77], [1.539, 6.531, 0.77], [0.0, 3.265, 0.77], [3.079, 4.354, 2.309], [1.539, 1.088, 2.309], [0.0, 4.354, 2.309], [-1.539, 1.088, 2.309], [-6.157, 4.354, 2.309], [-1.539, 5.442, 2.309], [-3.079, 4.354, 2.309], [1.539, 5.442, 2.309], [-1.539, 2.177, 3.848], [3.079, 3.265, 3.848], [1.539, 6.531, 3.848], [0.0, 3.265, 3.848], [1.539, 2.177, 3.848], [0.0, 7.619, 3.848], [-1.539, 6.531, 3.848], [-3.079, 3.265, 3.848], [-0.003, 4.356, 5.395], [-1.542, 1.091, 5.388], [-3.077, 4.355, 5.399], [1.539, 5.442, 5.373], [3.08, 4.355, 5.399], [-4.618, 5.442, 5.373], [-0.003, 0.003, 5.395], [-1.541, 5.445, 5.388], [1.538, 6.528, 6.921], [1.538, 2.174, 6.921], [-0.004, 3.252, 6.933], [-0.004, 7.606, 6.933], [-1.537, 2.17, 6.954], [-1.537, 6.524, 6.954], [3.083, 3.254, 6.955], [-3.074, 3.254, 6.956], [1.529, 5.404, 8.381], [-4.629, 5.404, 8.381], [-1.529, 1.084, 8.459], [-1.529, 5.438, 8.459], [-0.007, 0.041, 8.454], [-0.006, 4.395, 8.454], [3.084, 4.442, 8.457], [-3.074, 4.442, 8.457], [1.462, 6.712, 10.002], [1.462, 2.358, 10.002], [-1.639, 2.226, 10.312], [-1.639, 6.58, 10.313], [2.955, 4.274, 11.224], [-3.202, 4.275, 11.224], [-6.042, 4.332, 11.593], [0.115, 4.332, 11.593], [2.327, 6.451, 12.773], [2.327, 2.097, 12.773], [-0.422, 6.498, 13.071], [-0.422, 2.144, 13.071], [-2.05, 4.299, 13.877], [4.107, 4.298, 13.878], [-5.137, 4.285, 14.696], [1.02, 4.285, 14.697], [2.673, 6.464, 15.429], [2.673, 2.11, 15.429], [-0.761, 6.468, 15.829], [-0.761, 2.115, 15.829], [-2.853, 4.288, 16.927], [3.304, 4.288, 16.927], [6.002, 4.291, 17.385], [-0.156, 4.291, 17.385], [1.507, 6.467, 18.09], [1.507, 2.113, 18.09], [-1.571, 6.465, 18.923], [-1.571, 2.111, 18.923], [-3.235, 4.289, 19.631], [2.922, 4.289, 19.631], [-5.935, 4.288, 20.089], [0.222, 4.288, 20.089], [2.311, 6.466, 21.182], [2.311, 2.112, 21.182], [-0.409, 6.464, 21.592], [-0.409, 2.11, 21.592], [-2.064, 4.284, 22.318], [4.093, 4.284, 22.318], [-5.135, 4.298, 23.141], [1.022, 4.298, 23.141], [2.65, 6.496, 23.943], [2.65, 2.142, 23.943]]}, "structure_relaxed_in_r2scan": {"lattice_angstrom": [[6.157, 4.354, 0.0], [-6.157, 4.354, 0.0], [-1.552, 2.175, 37.0]], "species": ["Mg", "Mg", "Mg", "Mg", "Au", "Au", "Mg", "Mg", "Mg", "Mg", "Si", "Si", "Si", "Si", "C", "C", "C", "C", "C", "C", "Si", "Si", "C", "C", "Si", "Si", "Si", "C", "Si", "C", "Si", "C", "Si", "C", "Si", "C", "Si", "C", "Si", "C", "Si", "C", "Si", "C", "Si", "C", "Si", "C", "Si", "C", "Si", "C", "Si", "C", "Si", "C", "Si", "C", "Si", "C", "Si", "C", "Si", "C", "Si", "C", "Si", "C", "Si", "C", "Si", "C", "Si", "C", "Si", "C", "Si", "C", "Si", "C", "Si", "C", "Si", "C", "Si", "C", "Si", "C", "Si", "C", "Si", "Si", "C", "C", "Si", "Si", "C", "C", "C", "C", "C", "C", "Si", "Si", "Si", "Si", "Mg", "Mg", "Mg", "Mg", "Au", "Au", "Mg", "Mg", "Mg", "Mg", "Au", "Au", "Mg", "Mg", "Mg", "Mg", "Au", "Au", "Mg", "Mg", "Mg", "Mg", "Au", "Au", "Mg", "Mg", "Mg", "Mg", "Au", "Au", "Mg", "Mg", "Mg", "Mg", "Au", "Au", "Mg", "Mg", "Mg", "Mg", "Au", "Au"], "cartesian_positions_angstrom": [[-5.38, 4.276, -12.761], [0.777, 4.276, -12.761], [-1.442, 2.183, -11.549], [-1.442, 6.536, -11.549], [1.429, 6.461, -11.215], [1.429, 2.107, -11.215], [-3.186, 4.422, -10.281], [2.971, 4.422, -10.281], [-0.11, 0.222, -9.976], [-0.11, 4.576, -9.976], [1.542, 6.634, -8.441], [1.542, 2.28, -8.441], [-1.55, 2.224, -8.451], [-1.55, 6.578, -8.451], [3.083, 3.261, -8.457], [-3.074, 3.261, -8.457], [-0.011, 7.584, -8.387], [-0.011, 3.23, -8.387], [-4.616, 5.429, -6.958], [1.54, 5.43, -6.958], [3.08, 4.349, -6.941], [-3.077, 4.348, -6.941], [4.612, 5.427, -6.933], [-1.545, 5.427, -6.934], [-0.005, -0.002, -6.913], [-0.005, 4.351, -6.912], [1.54, 6.534, -5.395], [-0.0, 3.263, -5.375], [-1.543, 6.533, -5.39], [-3.081, 3.266, -5.389], [-1.543, 2.18, -5.39], [3.077, 3.266, -5.389], [1.54, 2.18, -5.395], [-0.0, 7.617, -5.376], [-3.079, 4.354, -3.848], [1.539, 5.442, -3.848], [0.0, 0.0, -3.848], [-1.539, 5.442, -3.848], [0.0, 4.354, -3.848], [-1.539, 1.088, -3.848], [3.079, 4.354, -3.848], [1.539, 1.088, -3.848], [-1.539, 6.531, -2.309], [-3.079, 3.265, -2.309], [1.539, 2.177, -2.309], [0.0, 7.619, -2.309], [1.539, 6.531, -2.309], [0.0, 3.265, -2.309], [-1.539, 2.177, -2.309], [3.079, 3.265, -2.309], [-6.157, 4.354, -0.77], [-1.539, 5.442, -0.77], [3.079, 4.354, -0.77], [1.539, 1.088, -0.77], [-3.079, 4.354, -0.77], [1.539, 5.442, -0.77], [0.0, 4.354, -0.77], [-1.539, 1.088, -0.77], [1.539, 2.177, 0.77], [0.0, 7.619, 0.77], [-1.539, 2.177, 0.77], [3.079, 3.265, 0.77], [-1.539, 6.531, 0.77], [-3.079, 3.265, 0.77], [1.539, 6.531, 0.77], [0.0, 3.265, 0.77], [3.079, 4.354, 2.309], [1.539, 1.088, 2.309], [0.0, 4.354, 2.309], [-1.539, 1.088, 2.309], [-6.157, 4.354, 2.309], [-1.539, 5.442, 2.309], [-3.079, 4.354, 2.309], [1.539, 5.442, 2.309], [-1.539, 2.177, 3.848], [3.079, 3.265, 3.848], [1.539, 6.531, 3.848], [0.0, 3.265, 3.848], [1.539, 2.177, 3.848], [0.0, 7.619, 3.848], [-1.539, 6.531, 3.848], [-3.079, 3.265, 3.848], [-0.004, 4.357, 5.39], [-1.542, 1.089, 5.389], [-3.078, 4.357, 5.395], [1.538, 5.44, 5.376], [3.079, 4.357, 5.394], [-4.619, 5.44, 5.376], [-0.004, 0.003, 5.39], [-1.542, 5.443, 5.389], [1.534, 6.528, 6.913], [1.534, 2.174, 6.913], [-0.005, 3.251, 6.934], [-0.006, 7.604, 6.934], [-1.538, 2.172, 6.941], [-1.538, 6.526, 6.942], [3.079, 3.253, 6.957], [-3.077, 3.253, 6.957], [1.528, 5.406, 8.387], [-4.629, 5.406, 8.387], [-1.534, 1.084, 8.457], [-1.535, 5.437, 8.456], [-0.011, 0.046, 8.452], [-0.011, 4.4, 8.453], [3.081, 4.456, 8.441], [-3.076, 4.456, 8.441], [1.44, 6.751, 9.978], [1.44, 2.398, 9.978], [-1.636, 2.248, 10.28], [-1.637, 6.602, 10.28], [2.975, 4.285, 11.217], [-3.182, 4.285, 11.217], [-6.053, 4.359, 11.552], [0.104, 4.359, 11.552], [2.322, 6.454, 12.765], [2.322, 2.1, 12.765], [-0.441, 6.528, 13.014], [-0.442, 2.174, 13.014], [-2.05, 4.316, 13.866], [4.107, 4.316, 13.866], [-5.133, 4.271, 14.662], [1.024, 4.272, 14.662], [2.669, 6.448, 15.451], [2.669, 2.094, 15.451], [-0.747, 6.466, 15.802], [-0.747, 2.112, 15.802], [-2.83, 4.285, 16.947], [3.327, 4.285, 16.947], [6.045, 4.285, 17.318], [-0.112, 4.285, 17.318], [1.516, 6.461, 18.096], [1.516, 2.107, 18.096], [-1.564, 6.46, 18.912], [-1.564, 2.107, 18.912], [-3.194, 4.285, 19.69], [2.963, 4.285, 19.69], [-5.913, 4.284, 20.061], [0.244, 4.284, 20.061], [2.326, 6.465, 21.205], [2.325, 2.111, 21.205], [-0.414, 6.446, 21.557], [-0.414, 2.093, 21.557], [-2.064, 4.27, 22.344], [4.093, 4.27, 22.344], [-5.141, 4.315, 23.14], [1.016, 4.314, 23.14], [2.623, 6.527, 23.992], [2.623, 2.173, 23.992]]}}, {"contact_face": "(010)", "contact_strains_percent": [3.8, 1.3], "area_angstrom2": 53.6, "formula": "C48Au16Mg32Si48", "electron_barrier_eV": 0.67, "hole_barrier_eV": 1.56, "interface_energy_J_per_m2": 2.25, "k_mesh": [4, 4, 1], "largest_force_eV_per_angstrom": 0.044, "relaxation_settled": true, "thickest_mixed_layer_angstrom": 0.0, "contact_atoms": 48, "contact_atoms_over_3.6_angstrom_from_the_semiconductors": 36, "structure_from_the_learned_potential": {"lattice_angstrom": [[6.157, 0.0, 0.0], [0.0, 8.707, 0.0], [-0.341, -2.206, 36.136]], "species": ["Mg", "Mg", "Mg", "Au", "Au", "Mg", "Au", "Mg", "Mg", "Mg", "Au", "Mg", "C", "C", "C", "Si", "Si", "C", "Si", "Si", "Si", "C", "C", "Si", "Si", "C", "C", "Si", "Si", "C", "Si", "C", "Si", "C", "Si", "C", "Si", "C", "Si", "C", "Si", "C", "Si", "C", "Si", "C", "Si", "C", "Si", "C", "Si", "C", "Si", "C", "Si", "C", "Si", "C", "Si", "C", "Si", "C", "Si", "C", "Si", "C", "Si", "C", "Si", "C", "Si", "C", "Si", "C", "Si", "C", "Si", "C", "Si", "C", "Si", "C", "Si", "C", "Si", "C", "Si", "C", "Si", "C", "Si", "C", "Si", "C", "C", "Si", "C", "Si", "C", "Si", "Si", "Si", "C", "Si", "Si", "C", "C", "C", "Mg", "Au", "Mg", "Mg", "Mg", "Au", "Mg", "Au", "Au", "Mg", "Mg", "Mg", "Mg", "Au", "Au", "Mg", "Mg", "Mg", "Au", "Au", "Mg", "Mg", "Mg", "Mg", "Mg", "Au", "Au", "Mg", "Mg", "Mg", "Au", "Au", "Mg", "Mg", "Mg", "Mg"], "cartesian_positions_angstrom": [[1.171, 7.445, -12.81], [5.034, 5.17, -12.766], [4.341, 8.502, -12.598], [2.315, 4.641, -12.595], [5.525, 2.437, -12.552], [1.977, 1.806, -12.481], [5.796, 6.545, -10.68], [3.0, 6.534, -10.646], [3.714, 3.346, -10.593], [0.684, 4.114, -10.356], [2.905, 0.622, -10.172], [6.146, 0.552, -10.176], [3.041, 7.603, -8.508], [0.035, 3.125, -8.51], [3.112, 3.295, -8.46], [1.645, 2.173, -8.41], [1.447, 6.639, -8.418], [6.137, 7.736, -8.412], [4.648, 6.67, -8.395], [4.588, 2.187, -8.365], [0.005, 4.305, -7.002], [4.638, 5.438, -6.975], [1.517, 5.434, -6.968], [3.082, 4.383, -6.979], [3.069, 8.68, -6.93], [1.564, 1.079, -6.889], [4.596, 1.066, -6.883], [0.003, 0.041, -6.893], [4.628, 6.521, -5.392], [3.078, 3.295, -5.401], [4.606, 2.194, -5.373], [3.08, 7.594, -5.394], [1.531, 6.52, -5.393], [6.154, 3.27, -5.404], [1.549, 2.195, -5.377], [6.159, 7.618, -5.382], [0.0, 0.0, -3.848], [4.618, 5.442, -3.848], [0.0, 4.354, -3.848], [4.618, 1.088, -3.848], [3.079, 0.0, -3.848], [1.539, 5.442, -3.848], [3.079, 4.354, -3.848], [1.539, 1.088, -3.848], [1.539, 2.177, -2.309], [0.0, 7.619, -2.309], [1.539, 6.531, -2.309], [0.0, 3.265, -2.309], [4.618, 2.177, -2.309], [3.079, 7.619, -2.309], [4.618, 6.531, -2.309], [3.079, 3.265, -2.309], [3.079, 4.354, -0.77], [1.539, 1.088, -0.77], [3.079, 0.0, -0.77], [1.539, 5.442, -0.77], [6.157, 4.354, -0.77], [4.618, 1.088, -0.77], [6.157, 0.0, -0.77], [4.618, 5.442, -0.77], [4.618, 6.531, 0.77], [3.079, 3.265, 0.77], [4.618, 2.177, 0.77], [3.079, 7.619, 0.77], [1.539, 6.531, 0.77], [0.0, 3.265, 0.77], [1.539, 2.177, 0.77], [0.0, 7.619, 0.77], [0.0, 0.0, 2.309], [4.618, 5.442, 2.309], [0.0, 4.354, 2.309], [4.618, 1.088, 2.309], [3.079, 0.0, 2.309], [1.539, 5.442, 2.309], [3.079, 4.354, 2.309], [1.539, 1.088, 2.309], [1.539, 2.177, 3.848], [0.0, 7.619, 3.848], [1.539, 6.531, 3.848], [0.0, 3.265, 3.848], [4.618, 2.177, 3.848], [3.079, 7.619, 3.848], [4.618, 6.531, 3.848], [3.079, 3.265, 3.848], [3.07, 4.37, 5.378], [1.538, 1.063, 5.393], [3.086, -0.011, 5.393], [1.54, 5.47, 5.4], [0.012, 4.369, 5.374], [4.616, 1.086, 5.38], [-0.01, -0.011, 5.394], [4.62, 5.445, 5.403], [4.615, 2.214, 6.895], [0.021, 3.242, 6.884], [3.054, 3.253, 6.889], [1.548, 2.148, 6.932], [3.101, 7.609, 6.965], [1.536, 6.557, 6.98], [6.138, 7.613, 6.976], [4.613, 6.482, 7.0], [0.025, 4.366, 8.364], [6.128, 0.136, 8.4], [4.637, 1.201, 8.413], [3.17, 0.102, 8.416], [2.972, 4.346, 8.412], [1.504, 5.468, 8.458], [4.579, 5.302, 8.505], [1.579, 1.067, 8.505], [4.64, 2.714, 10.178], [1.735, 2.788, 10.173], [3.96, 6.293, 10.351], [0.93, 5.503, 10.593], [1.64, 8.688, 10.641], [5.017, 0.004, 10.697], [2.662, 3.964, 12.481], [5.278, 4.583, 12.54], [2.325, 6.8, 12.591], [0.297, 1.937, 12.596], [5.76, 7.316, 12.77], [3.467, 0.894, 12.814], [1.657, 8.351, 14.822], [5.168, 0.294, 14.886], [2.033, 2.426, 14.771], [4.707, 3.035, 14.813], [3.934, 6.123, 14.824], [0.883, 5.167, 14.732], [2.251, 6.751, 16.99], [5.338, 4.627, 16.965], [3.422, 0.883, 16.986], [2.634, 4.009, 16.976], [5.733, 7.361, 16.996], [0.355, 1.806, 16.977], [1.662, 8.361, 19.159], [5.117, 0.272, 19.169], [2.044, 2.397, 19.144], [4.72, 3.007, 19.141], [3.942, 6.162, 19.161], [0.876, 5.234, 19.152], [2.262, 6.776, 21.362], [5.285, 4.65, 21.25], [3.412, 0.81, 21.406], [2.639, 3.995, 21.315], [5.75, 7.387, 21.322], [0.362, 1.767, 21.315]]}, "structure_relaxed_in_r2scan": {"lattice_angstrom": [[6.157, 0.0, 0.0], [0.0, 8.707, 0.0], [-0.351, -2.206, 36.103]], "species": ["Mg", "Mg", "Mg", "Au", "Au", "Mg", "Au", "Mg", "Mg", "Mg", "Au", "Mg", "C", "C", "C", "Si", "Si", "C", "Si", "Si", "Si", "C", "C", "Si", "Si", "C", "C", "Si", "Si", "C", "Si", "C", "Si", "C", "Si", "C", "Si", "C", "Si", "C", "Si", "C", "Si", "C", "Si", "C", "Si", "C", "Si", "C", "Si", "C", "Si", "C", "Si", "C", "Si", "C", "Si", "C", "Si", "C", "Si", "C", "Si", "C", "Si", "C", "Si", "C", "Si", "C", "Si", "C", "Si", "C", "Si", "C", "Si", "C", "Si", "C", "Si", "C", "Si", "C", "Si", "C", "Si", "C", "Si", "C", "Si", "C", "C", "Si", "C", "Si", "C", "Si", "Si", "Si", "C", "Si", "Si", "C", "C", "C", "Mg", "Au", "Mg", "Mg", "Mg", "Au", "Mg", "Au", "Au", "Mg", "Mg", "Mg", "Mg", "Au", "Au", "Mg", "Mg", "Mg", "Au", "Au", "Mg", "Mg", "Mg", "Mg", "Mg", "Au", "Au", "Mg", "Mg", "Mg", "Au", "Au", "Mg", "Mg", "Mg", "Mg"], "cartesian_positions_angstrom": [[1.178, 7.487, -12.742], [5.026, 5.174, -12.744], [4.336, 8.495, -12.554], [2.306, 4.654, -12.601], [5.505, 2.439, -12.562], [1.966, 1.824, -12.461], [5.748, 6.536, -10.669], [2.992, 6.558, -10.626], [3.728, 3.347, -10.581], [0.703, 4.148, -10.31], [2.853, 0.616, -10.19], [6.143, 0.534, -10.158], [3.043, 7.6, -8.518], [0.042, 3.133, -8.498], [3.108, 3.296, -8.461], [1.645, 2.166, -8.423], [1.445, 6.643, -8.409], [6.135, 7.741, -8.417], [4.65, 6.664, -8.395], [4.598, 2.204, -8.358], [0.007, 4.306, -6.993], [4.641, 5.439, -6.97], [1.518, 5.435, -6.962], [3.084, 4.382, -6.976], [3.07, 8.676, -6.938], [1.566, 1.074, -6.892], [4.595, 1.068, -6.886], [0.003, 0.045, -6.894], [4.631, 6.523, -5.394], [3.077, 3.296, -5.397], [4.605, 2.192, -5.375], [3.081, 7.595, -5.394], [1.532, 6.523, -5.392], [6.155, 3.267, -5.4], [1.55, 2.19, -5.383], [6.16, 7.622, -5.38], [0.0, 0.0, -3.848], [4.618, 5.442, -3.848], [0.0, 4.354, -3.848], [4.618, 1.088, -3.848], [3.079, 0.0, -3.848], [1.539, 5.442, -3.848], [3.079, 4.354, -3.848], [1.539, 1.088, -3.848], [1.539, 2.177, -2.309], [0.0, 7.619, -2.309], [1.539, 6.531, -2.309], [0.0, 3.265, -2.309], [4.618, 2.177, -2.309], [3.079, 7.619, -2.309], [4.618, 6.531, -2.309], [3.079, 3.265, -2.309], [3.079, 4.354, -0.77], [1.539, 1.088, -0.77], [3.079, 0.0, -0.77], [1.539, 5.442, -0.77], [6.157, 4.354, -0.77], [4.618, 1.088, -0.77], [6.157, 0.0, -0.77], [4.618, 5.442, -0.77], [4.618, 6.531, 0.77], [3.079, 3.265, 0.77], [4.618, 2.177, 0.77], [3.079, 7.619, 0.77], [1.539, 6.531, 0.77], [0.0, 3.265, 0.77], [1.539, 2.177, 0.77], [0.0, 7.619, 0.77], [0.0, 0.0, 2.309], [4.618, 5.442, 2.309], [0.0, 4.354, 2.309], [4.618, 1.088, 2.309], [3.079, 0.0, 2.309], [1.539, 5.442, 2.309], [3.079, 4.354, 2.309], [1.539, 1.088, 2.309], [1.539, 2.177, 3.848], [0.0, 7.619, 3.848], [1.539, 6.531, 3.848], [0.0, 3.265, 3.848], [4.618, 2.177, 3.848], [3.079, 7.619, 3.848], [4.618, 6.531, 3.848], [3.079, 3.265, 3.848], [3.068, 4.366, 5.384], [1.536, 1.064, 5.394], [3.086, -0.008, 5.393], [1.541, 5.472, 5.398], [0.013, 4.369, 5.376], [4.615, 1.091, 5.38], [-0.013, -0.009, 5.395], [4.62, 5.443, 5.399], [4.615, 2.22, 6.895], [0.023, 3.244, 6.888], [3.052, 3.249, 6.893], [1.549, 2.145, 6.938], [3.099, 7.611, 6.962], [1.533, 6.558, 6.976], [6.134, 7.615, 6.971], [4.61, 6.483, 6.991], [0.016, 4.385, 8.356], [6.127, 0.133, 8.399], [4.643, 1.208, 8.419], [3.175, 0.11, 8.41], [2.972, 4.342, 8.424], [1.509, 5.471, 8.461], [4.573, 5.311, 8.496], [1.578, 1.069, 8.518], [4.644, 2.702, 10.163], [1.787, 2.781, 10.194], [3.938, 6.326, 10.313], [0.919, 5.499, 10.588], [1.646, 8.716, 10.627], [5.057, 0.001, 10.685], [2.676, 3.98, 12.471], [5.297, 4.59, 12.568], [2.338, 6.812, 12.608], [0.303, 1.942, 12.558], [5.773, 7.325, 12.752], [3.458, 0.934, 12.753], [1.657, 8.391, 14.806], [5.104, 0.232, 14.857], [1.996, 2.508, 14.749], [4.702, 3.019, 14.796], [3.947, 6.116, 14.824], [0.888, 5.184, 14.753], [2.266, 6.783, 16.961], [5.338, 4.585, 16.962], [3.42, 0.869, 16.992], [2.642, 4.02, 16.973], [5.743, 7.338, 16.983], [0.344, 1.818, 16.972], [1.65, 8.372, 19.143], [5.112, 0.231, 19.157], [2.027, 2.428, 19.156], [4.706, 2.984, 19.135], [3.949, 6.17, 19.146], [0.873, 5.222, 19.127], [2.294, 6.855, 21.364], [5.342, 4.586, 21.258], [3.403, 0.825, 21.364], [2.635, 4.033, 21.312], [5.749, 7.369, 21.318], [0.345, 1.758, 21.29]]}}], "notes_on_the_results": {"notes": ["the search could add or remove atoms at the chemical potentials given, as if from a reservoir, and the interface energy includes what that gained; had the two crystals been their only source, with pure elements left over, the same cells would give 2.28 J/m², or less if those elements reacted in turn"]}, "run_times": ["structure search with the learned potential PET-MAD, 2 runs (144 to 148 atoms): 724 to 879 s each on 16 vCPUs (AMD EPYC).", "r²SCAN relaxation in our DFT code, 2 runs (144 to 148 atoms): 115 to 130 s each on 16 vCPUs (Intel Xeon).", "r²SCAN single point in our DFT code (148 atoms): 518 s on 16 vCPUs (Intel Xeon).", "r²SCAN single point in our DFT code (144 atoms): 141 s on 16 vCPUs (Intel Xeon)."]}